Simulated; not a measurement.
{"material": "amorphous SiO₂/largely crystalline HfO₂ with an oxide layer of 75% Li and 25% Ga", "family": "dipole layers between amorphous silica and largely crystalline hafnia", "design": {"dopant": "Li", "codopant": "Ga", "share": 25}, "added_cations_1e14_per_cm2": {"Ga": 1.81, "Li": 5.44}, "method": "Learned potentials made this structure. NEP89 quenched the two films, and PET-MAD relaxed them, and then, with every mass set to 25 u, melted the middle of the stack at 5000 K, held it at 3200 K for 4.5 ps, cooled it to 1400 K in 9 ps and then to 100 K, and relaxed it. r²SCAN at 500 eV (PAW, Γ point, dipole correction) then relaxed it for up to 12 steps, towards 0.12 eV/Å. Atoms tagged 0 stayed where the potentials put them, and those tagged 2 moved as one body. The undoped stacks' and crystalline oxides' values were calculated beforehand in the DFT code, with the same PAW files. A threshold shift is the vacuum step of a blank, which is the same stack with a layer of HfO₂, less this stack's.", "check_against_measurements": "This method missed its check: for six elements, differences between mean shifts were 0.32 V off, where 0.25 was allowed and predicting no change gives 0.44. That supports a large change's direction, and not its size. The other quantities are unchecked. No measured shift was compared for Ga. No measured shift was compared for Li.", "limits": "There is no silicon channel, gate metal or fixed charge, and the layer was put at the interface by hand. The potentials have no explicit long-range electrostatics. PET-MAD's energies favour large dipoles more than r²SCAN's do, so it probably exaggerates differences between layers. The slab's free faces can set its gap. The melt's height is fixed by an assumed volume for each oxide, which the added thickness mostly repeats.", "note": "This is one small glass. Its step scatters from glass to glass by 0.6 to 1.2 V, depending on the layer, so only the mean of many is a prediction. A state's shares are as the DFT code divides it among the atoms, and another division would give other shares.", "zero_of_the_shifts": "The blank only adds HfO₂ to HfO₂, which should shift nothing, yet its vacuum step lies 0.26 ± 0.05 V from that of the stack with no layer, for an unknown cause. So the zero of these shifts is unsure by about that much, and those from the blank were mostly more negative than the measured ones.", "threshold_shift_of_all_cells_V": {"mean": -0.715, "standard_error": 0.075, "cells": 126, "mean_from_the_stack_with_no_layer": -0.449}, "r2SCAN": {"vacuum_step_hafnia_less_silica_eV": -1.312, "slab_gap_eV": 3.588, "highest_filled_state_shares": {"O": 0.93, "Si": 0.04, "Hf": 0.0, "Ga": 0.0, "Li": 0.03}, "lowest_empty_state_shares": {"O": 0.38, "Si": 0.0, "Hf": 0.62, "Ga": 0.0, "Li": 0.0}, "threshold_shift_V": -0.363, "largest_force_left_eV_per_angstrom": 0.096, "dopants": {"Ga": {"effective_coordination_number": 4.08, "oxygen_bond_angstrom": 1.871, "share_of_its_oxygens_on_Si": 0.44, "share_of_its_oxygens_on_Hf": 0.67}, "Li": {"effective_coordination_number": 3.1, "oxygen_bond_angstrom": 1.916, "share_of_its_oxygens_on_Si": 0.89, "share_of_its_oxygens_on_Hf": 0.39}}, "Si_O_Si_bridges": 38, "oxygens_on_one_Si": 20, "O_O_bonds": 0}, "structure_from_the_learned_potentials": {"cell_angstrom": [10.5, 10.5, 28.0], "elements": "O O O Si O O O Si Si Si O O O O Si O O O O O O O O O O Si Si O O O Si Si O Si O O Si O O O Si Si Si O Si O O Si O O O O O O O O Si O Si O O Si Si O Si O Si Si O Si O O O Hf O O Hf O O Hf O O O Hf O O Hf Hf Hf O O Hf Hf O O O Hf Hf O O O O O O O Hf O Hf Hf Hf O O O O O O O Hf O O Hf O O Hf O Hf O O O Hf Hf O Hf O O O O O O O O Hf Hf O O O Ga Li O Li O Li O Li Li O Li Ga", "tags": "10011101101011011000001010011010111000100000101001110010001011000011011122122111111212222111221121222212211112121222111122112111111121211222212111111111111111", "positions_angstrom": [[8.676, 7.082, 13.35], [8.244, 7.063, 5.132], [1.873, 1.411, 6.951], [1.124, 4.248, 15.514], [2.664, 4.91, 12.163], [2.136, 5.991, 10.072], [1.326, 9.439, 7.22], [6.733, 5.922, 10.778], [10.183, 2.869, 9.604], [7.905, 9.722, 8.427], [5.125, 5.738, 10.998], [9.821, 8.393, 6.41], [7.589, 5.015, 11.77], [4.205, 0.884, 11.143], [4.308, 3.884, 6.34], [1.672, 0.251, 14.438], [6.174, 2.444, 10.1], [9.495, 9.501, 8.757], [7.973, 9.884, 5.216], [5.726, 4.216, 5.617], [7.394, 2.097, 5.484], [3.8, 10.243, 7.445], [1.146, 3.526, 10.139], [7.485, 3.846, 7.533], [7.099, 5.564, 9.219], [7.238, 3.66, 5.921], [0.405, 1.994, 6.7], [10.377, 4.878, 14.754], [3.888, 3.468, 10.628], [1.698, 5.361, 7.687], [6.601, 8.97, 11.068], [2.68, 9.256, 8.068], [5.041, 4.027, 12.95], [3.602, 9.88, 11.012], [10.176, 1.822, 13.519], [7.784, 0.582, 7.546], [1.443, 4.853, 6.156], [3.001, 4.612, 5.646], [1.106, 2.578, 15.703], [8.394, 4.509, 5.142], [8.338, 4.94, 8.391], [3.43, 1.327, 7.341], [1.965, 6.646, 8.626], [0.536, 7.417, 8.683], [0.417, 1.325, 14.776], [4.382, 4.26, 7.944], [9.352, 4.261, 9.398], [0.031, 8.687, 7.813], [7.431, 8.528, 7.389], [2.714, 9.638, 9.647], [9.443, 1.86, 10.56], [10.129, 7.691, 17.032], [0.649, 3.451, 6.064], [0.347, 5.81, 5.353], [7.077, 9.925, 9.792], [4.195, 2.248, 6.253], [9.213, 5.822, 5.668], [9.158, 5.789, 7.295], [4.196, 4.607, 11.72], [9.852, 1.128, 5.82], [4.99, 8.991, 11.13], [7.602, 2.964, 15.475], [8.248, 0.815, 5.993], [3.086, 7.684, 8.007], [8.273, 8.459, 5.973], [10.147, 2.132, 8.096], [1.425, 4.896, 11.091], [4.635, 2.097, 10.184], [3.798, 1.894, 8.813], [8.614, 8.696, 13.354], [2.598, 9.599, 12.174], [7.096, 7.481, 10.79], [9.138, 1.112, 20.592], [5.215, 9.949, 21.293], [7.317, 1.359, 15.402], [3.941, 2.806, 22.491], [5.414, 6.27, 20.98], [7.759, 9.183, 17.46], [9.469, 8.054, 20.084], [3.092, 4.276, 18.587], [10.445, 2.654, 18.821], [1.112, 4.79, 17.103], [5.278, 7.676, 16.937], [2.834, 7.832, 22.237], [7.74, 5.726, 17.571], [1.046, 4.482, 20.798], [5.308, 2.736, 20.95], [7.768, 1.07, 22.129], [0.377, 6.479, 20.78], [10.074, 9.32, 12.943], [5.119, 0.612, 16.755], [6.73, 10.055, 15.99], [2.594, 4.485, 22.1], [3.395, 9.787, 22.686], [8.86, 3.919, 20.268], [7.182, 7.118, 19.904], [10.476, 2.68, 21.057], [4.092, 1.031, 18.434], [6.014, 8.218, 21.782], [6.863, 6.057, 22.478], [3.801, 4.39, 20.455], [6.329, 4.455, 20.573], [7.492, 9.419, 12.342], [8.728, 9.591, 22.091], [1.14, 8.427, 21.328], [4.379, 3.962, 14.856], [0.273, 10.169, 18.67], [3.572, 0.367, 15.315], [9.272, 4.196, 18.301], [7.989, 7.691, 21.652], [4.929, 2.773, 18.865], [9.137, 2.739, 22.61], [4.856, 9.346, 14.857], [1.463, 2.815, 22.663], [1.565, 6.241, 22.541], [1.118, 0.824, 21.122], [2.604, 0.317, 17.09], [8.521, 7.503, 18.281], [2.668, 7.611, 16.873], [2.144, 6.426, 19.07], [10.226, 9.92, 20.529], [3.868, 7.86, 20.579], [4.648, 9.642, 19.053], [3.868, 7.584, 15.22], [6.152, 0.126, 22.868], [5.806, 5.662, 16.991], [4.064, 4.536, 16.933], [2.518, 4.639, 14.844], [4.884, 6.07, 18.839], [3.9, 7.819, 18.498], [0.811, 1.233, 17.661], [5.06, 6.007, 15.01], [7.9, 4.383, 21.976], [4.018, 2.053, 14.611], [6.432, 1.008, 20.564], [7.964, 3.646, 14.033], [0.074, 5.255, 11.838], [6.662, 2.822, 22.459], [9.293, 6.116, 21.988], [3.818, 1.01, 20.615], [4.019, 6.098, 22.499], [9.134, 5.172, 13.203], [2.694, 1.206, 22.261], [2.435, 2.398, 18.449], [10.042, 5.948, 18.913], [10.234, 0.573, 16.063], [1.344, 9.16, 13.364], [2.943, 3.842, 8.979], [8.671, 3.248, 16.668], [9.572, 9.302, 16.234], [8.121, 9.173, 14.813], [7.704, 1.525, 9.967], [6.23, 3.801, 15.921], [5.934, 3.947, 8.788], [9.804, 0.871, 12.063], [2.242, 7.854, 14.207], [6.821, 3.43, 12.476], [1.05, 6.687, 17.525]]}, "structure_after_r2SCAN": {"cell_angstrom": [10.5, 10.5, 28.0], "elements": "O O O Si O O O Si Si Si O O O O Si O O O O O O O O O O Si Si O O O Si Si O Si O O Si O O O Si Si Si O Si O O Si O O O O O O O O Si O Si O O Si Si O Si O Si Si O Si O O O Hf O O Hf O O Hf O O O Hf O O Hf Hf Hf O O Hf Hf O O O Hf Hf O O O O O O O Hf O Hf Hf Hf O O O O O O O Hf O O Hf O O Hf O Hf O O O Hf Hf O Hf O O O O O O O O Hf Hf O O O Ga Li O Li O Li O Li Li O Li Ga", "tags": "10011101101011011000001010011010111000100000101001110010001011000011011122122111111212222111221121222212211112121222111122112111111121211222212111111111111111", "positions_angstrom": [[8.657, 7.355, 13.476], [8.244, 7.063, 5.132], [1.873, 1.411, 6.951], [1.046, 4.664, 15.711], [2.64, 4.925, 12.185], [2.118, 5.991, 10.079], [1.326, 9.439, 7.22], [6.733, 5.957, 10.809], [10.186, 2.871, 9.612], [7.905, 9.722, 8.427], [5.127, 5.714, 11.003], [9.821, 8.393, 6.41], [7.599, 5.142, 11.876], [4.259, 0.882, 11.126], [4.308, 3.884, 6.34], [1.601, 0.674, 14.565], [6.192, 2.45, 10.002], [9.495, 9.501, 8.757], [7.973, 9.884, 5.216], [5.726, 4.216, 5.617], [7.394, 2.097, 5.484], [3.8, 10.243, 7.445], [1.128, 3.553, 10.186], [7.485, 3.846, 7.533], [7.131, 5.574, 9.261], [7.238, 3.66, 5.921], [0.405, 1.994, 6.7], [10.314, 5.283, 14.918], [3.929, 3.436, 10.728], [1.698, 5.361, 7.687], [6.547, 9.015, 11.097], [2.68, 9.256, 8.068], [4.983, 4.233, 13.123], [3.555, 9.922, 11.042], [10.085, 2.226, 13.682], [7.784, 0.582, 7.546], [1.443, 4.853, 6.156], [3.001, 4.612, 5.646], [0.986, 2.995, 15.895], [8.394, 4.509, 5.142], [8.338, 4.94, 8.391], [3.43, 1.327, 7.341], [1.965, 6.646, 8.626], [0.536, 7.417, 8.683], [0.326, 1.73, 14.948], [4.382, 4.26, 7.944], [9.356, 4.258, 9.39], [0.031, 8.687, 7.813], [7.431, 8.528, 7.389], [2.719, 9.63, 9.655], [9.469, 1.872, 10.596], [9.962, 8.081, 17.308], [0.649, 3.451, 6.064], [0.347, 5.81, 5.353], [7.05, 9.915, 9.785], [4.195, 2.248, 6.253], [9.213, 5.822, 5.668], [9.158, 5.789, 7.295], [4.185, 4.627, 11.784], [9.852, 1.128, 5.82], [4.927, 8.997, 11.196], [7.496, 3.366, 15.725], [8.248, 0.815, 5.993], [3.086, 7.684, 8.007], [8.273, 8.459, 5.973], [10.147, 2.132, 8.096], [1.385, 4.931, 11.13], [4.665, 2.1, 10.167], [3.798, 1.894, 8.813], [8.515, 8.972, 13.489], [2.462, 9.81, 12.169], [7.048, 7.526, 10.831], [8.928, 1.531, 20.863], [5.004, 10.368, 21.564], [7.186, 1.759, 15.623], [3.73, 3.225, 22.761], [5.203, 6.688, 21.251], [7.613, 9.553, 17.622], [9.263, 8.473, 20.341], [2.988, 4.657, 18.815], [10.278, 3.085, 19.092], [1.035, 5.214, 17.294], [5.094, 8.051, 17.2], [2.624, 8.251, 22.508], [7.562, 6.118, 17.852], [0.836, 4.901, 21.068], [5.097, 3.155, 21.221], [7.558, 1.488, 22.399], [0.166, 6.897, 21.051], [9.972, 9.671, 13.154], [4.989, 0.949, 17.038], [6.596, 10.44, 16.155], [2.384, 4.904, 22.371], [3.184, 10.206, 22.956], [8.636, 4.321, 20.54], [6.976, 7.54, 20.167], [10.265, 3.099, 21.328], [3.92, 1.424, 18.68], [5.803, 8.637, 22.053], [6.652, 6.476, 22.748], [3.59, 4.808, 20.726], [6.118, 4.874, 20.844], [7.416, 9.539, 12.362], [8.518, 10.009, 22.362], [0.929, 8.846, 21.598], [4.284, 4.371, 15.03], [0.06, 10.647, 18.941], [3.44, 0.748, 15.592], [9.064, 4.594, 18.591], [7.779, 8.11, 21.923], [4.718, 3.201, 19.117], [8.926, 3.158, 22.881], [4.732, 9.74, 15.098], [1.253, 3.234, 22.933], [1.354, 6.66, 22.812], [0.908, 1.242, 21.393], [2.431, 0.733, 17.337], [8.345, 7.901, 18.536], [2.508, 8.014, 17.1], [1.961, 6.867, 19.322], [10.015, 10.338, 20.8], [3.657, 8.278, 20.85], [4.431, 10.042, 19.33], [3.751, 7.964, 15.465], [5.941, 0.545, 23.139], [5.643, 6.05, 17.234], [3.93, 4.92, 17.129], [2.43, 5.056, 15.003], [4.678, 6.44, 19.088], [3.706, 8.204, 18.756], [0.624, 1.673, 17.887], [4.966, 6.406, 15.22], [7.69, 4.802, 22.246], [3.907, 2.452, 14.964], [6.221, 1.427, 20.834], [7.911, 4.036, 14.292], [0.059, 5.336, 11.916], [6.451, 3.241, 22.729], [9.082, 6.534, 22.259], [3.607, 1.429, 20.885], [3.809, 6.516, 22.77], [9.123, 5.437, 13.32], [2.483, 1.624, 22.532], [2.26, 2.807, 18.68], [9.862, 6.332, 19.178], [10.15, 0.957, 16.228], [1.278, 9.566, 13.498], [2.958, 3.87, 9.036], [8.553, 3.626, 16.928], [9.432, 9.678, 16.439], [7.919, 9.503, 14.904], [7.719, 1.521, 10.077], [6.12, 4.207, 16.134], [5.947, 3.96, 8.781], [9.775, 1.156, 12.262], [2.173, 8.316, 14.42], [6.798, 3.712, 12.813], [0.899, 7.083, 17.763]]}, "run_times": ["melt and quench of 2 cells with the learned potential PET-MAD, 64 runs (158 atoms): 2,067 to 6,569 s each on 4 vCPUs (AMD EPYC, Intel Xeon).", "r²SCAN relaxation, 126 runs (158 atoms): 96 to 869 s each on 16 vCPUs (AMD EPYC, Intel Xeon).", "HSE06 single point, 4 runs (158 atoms): 362 to 880 s each on 16 vCPUs (AMD EPYC, Intel Xeon)."]}